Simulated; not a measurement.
{"formula": "HfSe3", "space_group": "Cmcm", "property": "surface energy and band edges", "of": {"face": "(1 1 0)", "termination": "Se, with Se at 0.16 Å and Hf at 0.70 Å beneath it as cut"}, "method": {"name": "r²SCAN+rVV10 on a slab, with HSE06 for the band edges that are marked so", "program": "dft", "known_error": "In our tests on ten faces, ionisation energies were on average 0.4 eV off in HSE06 and 0.8 in r²SCAN, and up to 1.1 and 1.7 too low (MgO), and seven faces' affinities 0.3 and 0.4 eV off on average, and up to 0.9 and 1.2; the surface energy is untested."}, "notes": ["Layers, chains or molecules can stay where the learned potential left them, with forces under the limit, so the outer atoms' moves are unsure.", "The cut breaks 5.4 Hf–Se (2.87 Å) bonds per nm², for the two new faces together.", "The slab is bare and stoichiometric. A learned potential (PET-OMat) chose its cut and starting positions, from which r²SCAN+rVV10 relaxed it, with its middle held. A reconstruction may have been missed.", "The values leave out spin–orbit coupling."], "caution": "Some of these results are doubtful; see the notes after them.", "values": {"surface_energy_J_per_m2": 0.35, "ionisation_energy_eV": 5.13, "electron_affinity_eV": 4.77, "ionisation_energy_hse06_eV": 5.32, "electron_affinity_hse06_eV": 4.51, "gap_at_face_eV": 0.36, "tensile_surface_stress_averaged_over_directions_N_per_m": 0.2, "outer_atoms_move_out_from_slab_middle_A": {"Se": 0.26}}, "structure": {"cell": {"a": 5.403, "b": 19.08, "c": 3.726}, "sites": [["Hf", "4c", 0, 0.1731, 0.25], ["Se", "4c", 0, 0.7239, 0.25], ["Se", "8g", 0.2185, 0.9113, 0.25]], "relaxed_in": "r²SCAN+rVV10", "starting_structure": "a calculated one from the Alexandria database", "slab": {"atoms": 32, "thickness_A": 20.8, "surface_cell": {"a": 3.73, "b": 9.91, "gamma": 90.0}}}, "ground_state": {"method": "r²SCAN+rVV10", "program": "dft", "energy_above_hull_meV_per_atom": 7, "magnetic_order": "none"}, "notes_on_the_results": {"notes": ["The surface stress isn't converged with thickness: a thinner slab gives 0.7 N/m.", "Another cut of this face gives 0.38 J/m².", "The remaining notes are on the crystal's structure and ground state.", "The crystal lies 7 meV per atom above another structure of this formula, one from the Materials Project in space group P2_1/m.", "In r²SCAN+rVV10, a gap as narrow as this crystal's is often half the real one, or less."]}, "run_times": {"this_property": ["The learned potential PET-OMat, first guess at the structure, which DFT may not use (8 atoms): 10 s on 4 vCPUs (AMD EPYC).", "The learned potential PET-OMat, screening and relaxations of candidate slabs, 3 runs (at most 128 atoms): from 38 s (1 face) to 4.1 min (13 faces) on 16 vCPUs, summing to 5.6 min.", "r²SCAN+rVV10 relaxation in a fixed cell, 10 runs (cell with vacuum): from 12 s (24 atoms, 30 k-points, 2 steps) to 78 s (40 atoms, 12 k-points, 6 steps) on 16 vCPUs, summing to 5.8 min.", "r²SCAN+rVV10 single point, 8 runs: from 17 s (16 atoms, 15 k-points, cell with vacuum) to 57 s (24 atoms, 10 k-points, cell with vacuum) on 4 vCPUs (Intel Xeon), summing to 4.8 min.", "r²SCAN+rVV10 single point, 10 runs (cell with vacuum): from 10 s (24 atoms, 10 k-points) to 81 s (40 atoms, 24 k-points) on 16 vCPUs, summing to 5.0 min.", "r²SCAN+rVV10 single point with band energies, 5 runs (cell with vacuum): from 32 s (32 atoms, 24 k-points, bands at 21 k-points) to 2.1 min (40 atoms, 24 k-points, bands at 21 k-points) on 16 vCPUs, summing to 6.7 min.", "r²SCAN+rVV10 single point with band energies, 2 runs (8 atoms, bands at 1 k-point): 8 s (105 k-points) and 9 s (96 k-points) on 4 vCPUs (AMD EPYC).", "HSE06 single point with band energies (8 atoms, 105 k-points, bands at 3 k-points): 52 s on 16 vCPUs (AMD EPYC).", "HSE06 single point, 5 runs (cell with vacuum): from 20 s (16 atoms, 15 k-points) to 3.3 min (24 atoms, 10 k-points) on 16 vCPUs, summing to 8.2 min.", "Together these used 8.9 vCPU-hours.", "These runs were for 5 cuts of its faces together."]}}